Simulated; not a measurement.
{"formula": "CuNbO3", "space_group": "R-3c", "property": "infrared spectrum", "method": {"name": "r²SCAN, from the harmonic vibrations at Γ and the Born charges", "program": "dft", "known_error": "In our tests of r²SCAN on 200 measured infrared and Raman lines of 41 crystals, half of the frequencies were within 1.6% and nine in ten within 7%, soft ones worst, but no intensity was compared with a measurement."}, "notes": ["By symmetry, the optical modes are A1g + 4Eg, seen in Raman spectra alone; 3A2u + 5Eu, seen in infrared spectra alone; and 2A1u + 3A2g, seen in neither.", "Only a few kinds of bond are examined in naming a mode's motion, so it may also stretch others.", "The lines are at their harmonic, transverse frequencies, and a negative one is imaginary. Stability away from Γ wasn't calculated. Intensities are areas, averaged over directions and for a mole of the formula as it's written. A relative one has the largest as 100, and is null where symmetry forbids the line. Brackets give the direction of the field that is absorbed. Only the main shares of the kinetic energy are given.", "The remaining notes are on the crystal's structure and ground state.", "r²SCAN binds monovalent Cu in oxides too weakly against divalent Cu and the metal, by about 0.1 eV for each Cu atom in our test against measurement. So it makes Cu₂O unstable against CuO and Cu, though the real one is stable.", "r²SCAN puts Cu's and Ag's filled d levels too high, so such a compound's gap is typically 0.8 to 1.5 eV too narrow, and can close."], "caution": "Some of these results are doubtful; see the notes after them.", "values": {"infrared_active_lines": 8, "strongest_line_cm-1": null, "as_calculated_for_the_unstable_structure": {"strongest_line_cm-1": null, "its_intensity_km_per_mol": null, "total_intensity_km_per_mol": 12488, "highest_polar_longitudinal_frequency_cm-1": 662, "lines": [{"frequency_cm-1": -119, "symmetry": "A2u (∥ c)", "relative_intensity": 100, "raman_active": false, "kinetic_energy": "O 53%, Nb 44%", "motion": "stretches Nb–O"}, {"frequency_cm-1": -96, "symmetry": "Eu (⊥ c)", "relative_intensity": 98, "raman_active": false, "kinetic_energy": "Nb 61%, O 28%"}, {"frequency_cm-1": 84, "symmetry": "A2g", "relative_intensity": null, "raman_active": false, "kinetic_energy": "Cu 100%"}, {"frequency_cm-1": 85, "symmetry": "A2u (∥ c)", "relative_intensity": 8, "raman_active": false, "kinetic_energy": "Cu 66%, O 23%"}, {"frequency_cm-1": 116, "symmetry": "Eu (⊥ c)", "relative_intensity": 31, "raman_active": false, "kinetic_energy": "O 62%, Cu 36%"}, {"frequency_cm-1": 128, "symmetry": "Eg", "relative_intensity": null, "raman_active": true, "kinetic_energy": "Cu 90%"}, {"frequency_cm-1": 195, "symmetry": "Eg", "relative_intensity": null, "raman_active": true, "kinetic_energy": "O 95%"}, {"frequency_cm-1": 248, "symmetry": "Eu (⊥ c)", "relative_intensity": 16, "raman_active": false, "kinetic_energy": "O 57%, Nb 26%, Cu 17%"}, {"frequency_cm-1": 313, "symmetry": "A1u", "relative_intensity": null, "raman_active": false, "kinetic_energy": "Nb 86%"}, {"frequency_cm-1": 326, "symmetry": "Eu (⊥ c)", "relative_intensity": 56, "raman_active": false, "kinetic_energy": "Nb 62%, O 38%", "motion": "stretches Nb–O"}, {"frequency_cm-1": 367, "symmetry": "A2g", "relative_intensity": null, "raman_active": false, "kinetic_energy": "O 100%"}, {"frequency_cm-1": 415, "symmetry": "A2u (∥ c)", "relative_intensity": 38, "raman_active": false, "kinetic_energy": "O 100%", "motion": "stretches Nb–O"}, {"frequency_cm-1": 432, "symmetry": "A1g", "relative_intensity": null, "raman_active": true, "kinetic_energy": "O 100%", "motion": "stretches Cu–O"}, {"frequency_cm-1": 444, "symmetry": "A1u", "relative_intensity": null, "raman_active": false, "kinetic_energy": "O 86%", "motion": "stretches Cu–O"}, {"frequency_cm-1": 468, "symmetry": "Eg", "relative_intensity": null, "raman_active": true, "kinetic_energy": "O 95%", "motion": "stretches Cu–O"}, {"frequency_cm-1": 475, "symmetry": "Eu (⊥ c)", "relative_intensity": 11, "raman_active": false, "kinetic_energy": "O 92%", "motion": "stretches Nb–O and Cu–O"}, {"frequency_cm-1": 515, "symmetry": "Eg", "relative_intensity": null, "raman_active": true, "kinetic_energy": "O 100%", "motion": "stretches Nb–O"}, {"frequency_cm-1": 792, "symmetry": "A2g", "relative_intensity": null, "raman_active": false, "kinetic_energy": "O 100%", "motion": "stretches Nb–O"}]}}, "structure": {"cell": {"a": 5.179, "c": 14.231}, "sites": [["Cu", "6a", 0, 0, 0.25], ["Nb", "6b", 0, 0, 0], ["O", "18e", 0.3809, 0, 0.25]], "relaxed_in": "r²SCAN", "starting_structure": "a calculated one from the Open Quantum Materials Database"}, "ground_state": {"method": "r²SCAN", "program": "dft", "energy_above_hull_meV_per_atom": 81, "magnetic_order": "none"}, "notes_on_the_results": {"notes": ["The mode at 119i cm⁻¹ would give the strongest line if its frequency were real. The second strongest line, at 96i cm⁻¹, is 98% as strong as the strongest, so a small error could make them change places. No line or strength counts as a value, since the structure is unstable.", "The Born charges, as means over directions and each element's atoms, are 0.77 for Cu, 9.65 for Nb and −3.47 for O. A line's dipole needn't follow from the mean Born charges, since their principal values run from −6.69 to −1.80 for O.", "An imaginary frequency means that in r²SCAN the crystal would distort along that vibration. Moving the atoms along the vibration at 119i cm⁻¹ would lower the space group to R3c.", "The remaining notes are on the crystal's structure and ground state.", "Another structure of this formula, a measured one (COD 1530352) in space group C2/m, lies 48 meV per atom below the crystal."]}, "run_times": {"this_property": ["r²SCAN DFPT Γ-point phonons, permittivity and Born charges with their ground state (10 atoms, 7×7×7 k-mesh, 9×9×9 k-mesh for the density and further k-points of its own for the field's response): 64 s on 16 vCPUs (Intel Xeon)."]}}